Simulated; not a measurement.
{"formula": "TeSeO4", "space_group": "Cc", "property": "point defect", "of": {"defect": "Cl on O's site", "site": ["O", "4a", 0.4988, 0.2544, 0.8238]}, "method": {"name": "r²SCAN supercell at one k-point, searched from several starting structures in PBEsol, corrected for its size, and set against HSE06's band edges", "program": "VASP 6.6.1, with our DFT code for the band edges and the permittivity, and pydefect 0.10.1 for the correction", "known_error": "Twenty donors' levels were 0.15 eV from measured ones on average, but the seven deeper than 0.1 eV were 0.4 off and the worst 1.4; formation energies were 0.5 eV off for Schottky and Frenkel pairs, nearly all in halides, and a like calculation of neutral oxygen vacancies was 0.8 eV off."}, "notes": ["The remaining notes are on the crystal's structure and ground state.", "The gap in r²SCAN is typically 20 to 30% too narrow, by our tests.", "With spin–orbit coupling a gap in r²SCAN is usually too narrow, so it needn't be nearer the real one than the gap without."], "values": {"host_band_gap_eV": 4.19, "stable_charges": [1, -1], "transition_levels": [{"charges": "+1/-1", "above_valence_band_eV": 2.22, "below_conduction_band_eV": 1.97}], "formation_energy_with_fermi_level_at_valence_band_top_eV": {"+1": -0.38, "0": 2.11, "-1": 4.07}, "formation_energy_with_fermi_level_in_mid_gap_eV": 1.72, "growth_for_these_energies": {"favours_the_defect": "most", "chemical_potentials_from_elements_at_0_K_eV": {"Cl": -1.2, "O": -1.11}, "in_equilibrium_with": ["Cl₂ gas at 1000 K and 1 bar", "elemental Se", "solid Te₃SeO₈ from the Materials Project"]}, "capture_of_a_carrier": {"charge_before": 0, "captures": "electron", "zero_phonon_line_eV": 2.23, "relaxation_energy_eV": 1.67, "mean_phonon_energy_meV": null, "huang_rhys_factor": null, "classical_barrier_to_nonradiative_capture_eV": null, "emission_peak_if_radiative_eV": null, "emission_width_at_300_K_eV": null}}, "structure": {"cell": {"a": 8.078, "b": 12.558, "c": 4.462, "beta": 123.4}, "sites": [["Te", "4a", 0, 0.1107, 0], ["Se", "4a", 0.0014, 0.3777, 0.2583], ["O", "4a", 0.1881, 0.3902, 0.1809], ["O", "4a", 0.3146, 0.1068, 0.3123], ["O", "4a", 0.498, 0.4528, 0.885], ["O", "4a", 0.4988, 0.2544, 0.8238]], "relaxed_in": "r²SCAN", "starting_structure": "a measured one from the Crystallography Open Database"}, "ground_state": {"method": "r²SCAN", "program": "our DFT code", "energy_above_hull_meV_per_atom": 0, "magnetic_order": "none"}, "notes_on_the_results": {"notes": ["Charges from +1 to −1 were calculated, in a supercell of 60 atoms whose images lie 9.8 Å apart. There, at one mean-value k-point, away from Γ, VASP relaxed eleven defect structures with PBEsol, and then, with r²SCAN, the best at each charge that the defect held. A relaxation stops, often at its first step in the second functional, once it is predicted to gain under 4 meV more in the first or 8 meV in the second, and that gain is counted. One that runs out of steps may have up to 50 meV left. The size correction (after Kumagai and Oba) uses a static permittivity taken as 7 to 165 by axis. In our DFT code's perturbation theory with r²SCAN a polar vibration is too near zero in frequency to fix the permittivity, and that vibration is taken as real and very soft. Of three sites it is on the one that is lowest at a charge of +1, by 0.44 and 0.46 eV in PBEsol. Its other charges were started only there, and on another site its levels may differ. Of the eight sites that O has, only three were calculated.", "Aligned by the mean electrostatic potential, HSE06's valence-band top lies 0.49 eV below r²SCAN's, and its conduction-band bottom 0.32 eV above r²SCAN's, whose gap is 3.39 eV with the supercell's settings. These values leave out spin–orbit coupling, which narrows the ground state's gap by 0.13 eV. Unless it is said below, a deep level stays put while those edges move, so its depth changes by that edge's shift.", "The level (+1/−1) takes more than one electron at once (negative U), and there the charge 0 lies 0.26 eV higher.", "At a charge of +1, it has 1 Se at 2.24 Å, where O had 1 Se at 1.69 Å and 1 Te at 2.23 Å, and lies 0.6 Å off the site. At a charge of −1, it has 2 Se at 2.60 to 2.93 Å, 5 O at 2.93 to 3.16 Å and 2 Te at 2.99 to 3.04 Å, where O had 1 Se at 1.69 Å, 1 Te at 2.23 Å and 2 O at 2.51 to 2.67 Å, and lies 2.0 Å off the site, and one O atom has moved 0.8 Å away from the defect's site.", "At a charge of 0 the defect can capture an electron from the conduction-band bottom, which frees 2.23 eV. The atoms then rearrange, by 18.8 amu^½ Å in mass-weighted distance, and give 1.67 eV to phonons, so the emission peaks at 0.56 eV. Of that relaxation, 0.39 eV is the correction for the cell's size, mostly for the ions' polarisation beyond it. The motion and its forces are only those within the cell. An atom moves by 1.5 Å or more, so that distance is too long if a like site lies nearer. By the forces that set off that motion, the phonons' mean energy is 38 meV, and so the Huang–Rhys factor is 44. That makes the band 0.59 eV wide at half its height in the cold, and 0.75 eV at 300 K. The two states' parabolas cross 0.05 eV up, which is the classical barrier to capture without light. Any error in HSE06's gap passes into these energies. This capture is at the level (0/−1), 1.96 eV above the valence-band top and 2.23 eV below the conduction-band bottom. That isn't among the levels above, since the state at a charge of 0 misses being stable by 0.26 eV where it comes nearest. In that state, with one unpaired electron and 56% of the atoms' spin on one Se, it has 2 Te at 2.65 to 3.06 Å, 1 Se at 2.71 Å and 3 O at 2.73 to 3.13 Å, where O had 1 Se at 1.69 Å, 1 Te at 2.23 Å and 3 O at 2.51 to 2.67 Å, and lies 0.5 Å off the site, and one Se atom has moved 0.9 Å away from the defect's site. One pair of parabolas doesn't describe so long a move, so the phonons' energy, the Huang–Rhys factor and the barrier can't be trusted. By these energies so much of what the capture frees goes to phonons that it would hardly give light, so its peak and width are only for information. The electron is taken from its band's edge, though by this method it first traps itself in this crystal, by 0.74 eV, which would lower the zero-phonon line by as much. In our tests in GaN, this method's emission peaks were 0.15 to 0.9 eV too low.", "Cl₂ and O₂ are taken as no richer than at 1000 K and 1 bar, and all else is at 0 K. With the Fermi level less than 0.38 eV above the valence-band top, or less than 0.12 eV below the conduction-band bottom, its energy is below zero, so it would form until it had pushed the Fermi level back.", "At a charge of −1 it has moved so far that it is really an interstitial beside a vacancy. Only the nearest neighbours are listed, so longer bonds may be left out. HSE06 often makes so wide a gap too narrow, by a few tenths of an eV or, in the widest, by over 2 eV, so levels may lie further from one edge or both than is given, and one just inside the true gap may be missed. The edges' error also passes into the formation energies of charged states, and of those with a shallow or localised carrier.", "The remaining notes are on the crystal's structure and ground state.", "The crystal's structure is within 0.1 Å of space group Ima2.", "The crystal's relaxation began in space group P1 with 12 atoms in the primitive cell, and ended within 0.03 Å of the higher symmetry of space group Cc."]}, "run_times": {"this_property": ["Our DFT code, r²SCAN single point (12 atoms, 45 k-points): 9 s on 4 vCPUs (AMD EPYC).", "Our DFT code, r²SCAN single point (12 atoms, 210 k-points): 10 s on 16 vCPUs (AMD EPYC).", "Our DFT code, HSE06 single point with band energies (12 atoms, 45 k-points, bands at 6 k-points): 77 s on 16 vCPUs (AMD EPYC).", "Our DFT code, r²SCAN single point with band energies (12 atoms, 112 k-points, bands at 4 k-points): 23 s on 4 vCPUs (AMD EPYC).", "Our DFT code, r²SCAN DFPT Γ-point phonons, permittivity and Born charges with their ground state (12 atoms, 45 k-points, 256-point k-mesh for the density and further k-points of its own for the field's response): 62 s on 16 vCPUs (AMD EPYC).", "Our DFT code, r²SCAN DFPT Γ-point phonons with their ground state (12 atoms, 200 k-points): 77 s on 16 vCPUs (AMD EPYC).", "pydefect, finite-size charge corrections, 12 runs: 2 to 4 s each on 4 vCPUs (AMD EPYC), summing to 36 s.", "Its runs, timed or not, include those on the perfect crystal, and any on an element, but not those behind its hull of competing phases."]}}